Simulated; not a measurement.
{"formula": "NiAl2O4", "space_group": "Cm", "property": "relaxed structure and formation energy", "method": {"name": "r²SCAN+U (U = 2.4 eV on Ni)", "program": "dft", "known_error": "On oxides and halides with a U in our tests, it missed measured formation enthalpies by 0.03 eV per atom and volumes by 1% on average. Its competing phases and elements may have used any of our builds. Put on one zero, their energies agreed within 0.13 meV per atom in nine of ten, but about one magnetic run in fifty ended in another state."}, "notes": ["A learned potential took the relaxation's first steps, and DFT finished it. No distortion of lower symmetry was looked for, except any that an order of spins or orbitals brings, so the crystal may be unstable against one.", "The hull is built from a list of measured and predicted phases of these elements, in the same method. Most of those were relaxed by a learned potential and then loosely by DFT, which in a few left the potential's cell as it was.", "The energies of the metals with a U, and of O₂, F₂ and Cl₂, each have a shift that is fitted to measured formation enthalpies.", "A label such as Ni1 counts that element's sites, in the structure's order.", "The formation energy is relative to Ni's fitted energy, fcc Al and O₂'s fitted energy.", "Its gap is called direct or indirect in the zone of the magnetic cell, which is twice as large as the crystal's primitive cell and folds its bands.", "In our tests on oxides of divalent Mn or Ni, the gap in r²SCAN with a U was mostly too narrow, by up to 1.8 eV.", "r²SCAN+U can choose the wrong magnetic order, or give one to a crystal that really has none."], "caution": "Some of these results are doubtful; see the notes after them.", "values": {"formation_energy_eV_per_atom": -2.769, "energy_above_hull_meV_per_atom": 25, "band_gap_eV": 3.04, "gap_is_direct": true, "least_direct_gap_eV": 3.04, "density_g_per_cm3": 4.5, "volume_Å3_per_atom": 9.32, "magnetic_order": "antiferromagnetic", "kind_of_order_is_decided_in_this_method": true, "net_moment_μB_per_formula_unit": 0.0, "dimensions_of_bonding": 3, "is_polar": true, "nearest_neighbours_Å": {"Al–O": 1.77, "Ni–O": 1.93}, "neighbours": {"Ni1, Ni2, Ni4, Ni5, Ni6, Ni7, Ni8, Ni9 and Ni10": "6 O at 2.00 to 2.08 Å [NiO₆ octahedron, angles 82 to 98°]", "Ni3": "4 O (2 at 1.93, 1 at 1.96 and 1 at 1.97 Å) [NiO₄ tetrahedron, angles 105 to 116°]", "Al1, Al2, Al3, Al5, Al6, Al7, Al9 and Al10": "4 O at 1.77 to 1.83 Å [AlO₄ tetrahedron, angles 105 to 111°]", "Al4, Al11, Al12, Al13, Al14 and Al15": "6 O at 1.84 to 2.01 Å [AlO₆ octahedron, angles 83 to 96°]", "Al8": "4 O (1 at 1.79, 2 at 1.82 and 1 at 1.89 Å) [AlO₄ tetrahedron]", "O1 and O30": "2 Al at 1.84 to 1.86 Å and 2 Ni at 1.93 to 2.01 Å", "O2, O3, O4, O5, O7, O8, O9, O10, O12, O13, O14, O15, O16, O17, O18, O19, O20 and O27": "3 Al at 1.79 to 1.96 Å and 1 Ni at 2.04 to 2.08 Å", "O6": "3 Al (1 at 1.87 and 2 at 1.89 Å) and 1 Ni at 1.96 Å", "O11": "4 Al (1 at 1.89, 1 at 1.96 and 2 at 2.01 Å)", "O21, O22, O23, O24, O25, O26, O28 and O29": "2 Al at 1.77 to 1.89 Å and 2 Ni at 2.02 to 2.03 Å"}, "shortest_distances_of_other_pairs_Å": {"Al–Al": 2.8, "Ni–Al": 2.81, "Ni–Ni": 2.81}, "lowest_mixture_of_other_formulas": [{"formula": "Al2O3", "space_group": "R-3c", "share_of_atoms": 0.714, "formation_energy_eV_per_atom": -3.397, "structure_is_from": "the Materials Project"}, {"formula": "NiO", "space_group": "Fm-3m", "share_of_atoms": 0.286, "formation_energy_eV_per_atom": -1.234, "structure_is_from": "the Materials Project"}], "energy_above_that_mixture_meV_per_atom": 10}, "measured": ["Measured on NiAl2O4 (spinel, Fd-3m): density 4.5 g/cm³ (X-ray density).", "Measured on NiAl2O4 (cubic, Fd-3m): density 4.45 g/cm³ (theoretical density).", "Measured on NiAl2O4 (spinel, Fd-3m): density 4.52 g/cm³ (X-ray density).", "Measured on NiAl2O4 (Fd-3m): formation enthalpy -459.25 kcal/mol, or -2.845 eV/atom (298 K).", "Measured on NiAl2O4 (cubic, Fd-3m): formation enthalpy -1920.5 kJ/mol, or -2.8435 eV/atom (298 K).", "Measured on NiAl2O4 (spinel, Fd-3m): optical gap 3.34 eV (ceramic, 298 K, direct-transition plot, UV-Vis absorption).", "Measured on NiAl2O4 (spinel, Fd-3m): optical gap 3.34 eV (ceramic, 298 K, UV-Vis absorption)."], "structure": {"cell": {"a": 9.864, "b": 5.725, "c": 23.351, "beta": 98.43}, "sites": [["Ni", "2a", 0, 0, 0], ["Ni", "2a", 0.0091, 0, 0.5004], ["Ni", "2a", 0.0842, 0, 0.2251], ["Ni", "2a", 0.1995, 0, 0.0996], ["Ni", "2a", 0.2073, 0, 0.6002], ["Ni", "2a", 0.4053, 0, 0.7001], ["Ni", "2a", 0.6034, 0, 0.8], ["Ni", "2a", 0.6102, 0, 0.3007], ["Ni", "2a", 0.8017, 0, 0.8997], ["Ni", "2a", 0.8107, 0, 0.4], ["Al", "2a", 0.1408, 0, 0.3733], ["Al", "2a", 0.2731, 0, 0.8263], ["Al", "2a", 0.3303, 0, 0.9734], ["Al", "2a", 0.4084, 0, 0.2025], ["Al", "2a", 0.4812, 0, 0.4278], ["Al", "2a", 0.5372, 0, 0.5736], ["Al", "2a", 0.6691, 0, 0.025], ["Al", "2a", 0.7359, 0, 0.1762], ["Al", "2a", 0.877, 0, 0.6267], ["Al", "2a", 0.9334, 0, 0.7733], ["Al", "4b", 0.0515, 0.2499, 0.8996], ["Al", "4b", 0.1552, 0.25, 0.7], ["Al", "4b", 0.2589, 0.2502, 0.5002], ["Al", "4b", 0.3626, 0.2484, 0.3009], ["Al", "4b", 0.4504, 0.2521, 0.0993], ["O", "2a", 0.0351, 0, 0.1404], ["O", "2a", 0.0598, 0, 0.6541], ["O", "2a", 0.1474, 0, 0.9464], ["O", "2a", 0.1681, 0, 0.4525], ["O", "2a", 0.2459, 0, 0.7478], ["O", "2a", 0.281, 0, 0.2545], ["O", "2a", 0.3544, 0, 0.5466], ["O", "2a", 0.3601, 0, 0.0528], ["O", "2a", 0.4542, 0, 0.3502], ["O", "2a", 0.4557, 0, 0.8537], ["O", "2a", 0.5455, 0, 0.1496], ["O", "2a", 0.5646, 0, 0.6525], ["O", "2a", 0.6418, 0, 0.9467], ["O", "2a", 0.6643, 0, 0.4545], ["O", "2a", 0.7507, 0, 0.7465], ["O", "2a", 0.7692, 0, 0.2535], ["O", "2a", 0.8499, 0, 0.5482], ["O", "2a", 0.8491, 0, 0.0532], ["O", "2a", 0.9587, 0, 0.3453], ["O", "2a", 0.9611, 0, 0.8523], ["O", "4b", 0.0144, 0.2471, 0.7469], ["O", "4b", 0.091, 0.2548, 0.0527], ["O", "4b", 0.1181, 0.253, 0.5472], ["O", "4b", 0.1927, 0.2468, 0.8533], ["O", "4b", 0.2209, 0.2468, 0.3468], ["O", "4b", 0.2964, 0.2531, 0.6536], ["O", "4b", 0.3146, 0.239, 0.1509], ["O", "4b", 0.4, 0.2478, 0.4539], ["O", "4b", 0.4108, 0.2473, 0.9468], ["O", "4b", 0.4923, 0.2301, 0.2508]], "relaxed_in": "r²SCAN+U (U = 2.4 eV on Ni)", "before_relaxation": {"source": "a calculated one from the Materials Project", "space_group": "Cm", "cell": {"a": 9.947, "b": 5.775, "c": 23.546, "beta": 98.48}, "sites": [["Ni", "2a", 0, 0, 0], ["Ni", "2a", 0.0013, 0, 0.5002], ["Ni", "2a", 0.0754, 0, 0.2255], ["Ni", "2a", 0.1985, 0, 0.0994], ["Ni", "2a", 0.2011, 0, 0.6], ["Ni", "2a", 0.401, 0, 0.7], ["Ni", "2a", 0.601, 0, 0.7999], ["Ni", "2a", 0.6019, 0, 0.3005], ["Ni", "2a", 0.8009, 0, 0.8997], ["Ni", "2a", 0.8018, 0, 0.3998], ["Al", "2a", 0.1321, 0, 0.3732], ["Al", "2a", 0.271, 0, 0.8263], ["Al", "2a", 0.3302, 0, 0.9732], ["Al", "2a", 0.4025, 0, 0.2023], ["Al", "2a", 0.4724, 0, 0.4277], ["Al", "2a", 0.5308, 0, 0.5734], ["Al", "2a", 0.6685, 0, 0.025], ["Al", "2a", 0.7325, 0, 0.1758], ["Al", "2a", 0.8713, 0, 0.6266], ["Al", "2a", 0.9306, 0, 0.7731], ["Al", "4b", 0.0505, 0.25, 0.8996], ["Al", "4b", 0.1509, 0.2499, 0.6999], ["Al", "4b", 0.2513, 0.2503, 0.5001], ["Al", "4b", 0.3539, 0.2478, 0.3006], ["Al", "4b", 0.4495, 0.2523, 0.0992], ["O", "2a", 0.0347, 0, 0.1405], ["O", "2a", 0.0545, 0, 0.654], ["O", "2a", 0.1471, 0, 0.9464], ["O", "2a", 0.16, 0, 0.4523], ["O", "2a", 0.2423, 0, 0.7477], ["O", "2a", 0.273, 0, 0.2536], ["O", "2a", 0.3477, 0, 0.5464], ["O", "2a", 0.3591, 0, 0.0527], ["O", "2a", 0.4455, 0, 0.35], ["O", "2a", 0.454, 0, 0.8536], ["O", "2a", 0.5425, 0, 0.1497], ["O", "2a", 0.5598, 0, 0.6524], ["O", "2a", 0.6413, 0, 0.9467], ["O", "2a", 0.6558, 0, 0.4543], ["O", "2a", 0.7475, 0, 0.7463], ["O", "2a", 0.7614, 0, 0.2532], ["O", "2a", 0.8427, 0, 0.5481], ["O", "2a", 0.8488, 0, 0.053], ["O", "2a", 0.9498, 0, 0.3453], ["O", "2a", 0.9597, 0, 0.8522], ["O", "4b", 0.0107, 0.2481, 0.7469], ["O", "4b", 0.0905, 0.2549, 0.0527], ["O", "4b", 0.1108, 0.2521, 0.547], ["O", "4b", 0.1914, 0.2476, 0.8532], ["O", "4b", 0.2119, 0.2468, 0.3464], ["O", "4b", 0.2916, 0.2522, 0.6534], ["O", "4b", 0.3122, 0.2401, 0.1505], ["O", "4b", 0.3917, 0.2487, 0.4536], ["O", "4b", 0.4104, 0.2479, 0.9469], ["O", "4b", 0.4846, 0.2298, 0.2509]]}}, "notes_on_the_results": {"notes": ["Through its 4 to 6 O, each Ni shares edges with 0 to 2 Ni and 0 to 5 Al, and corners with 0 to 3 Ni (Ni–O–Ni 112 to 117°) and 4 to 9 Al. Through its 4 to 6 O, each Al shares edges with 0 to 4 Ni and 0 to 4 Al, and corners with 0 to 6 Ni and 3 to 9 Al (Al–O–Al 123 to 129°).", "The crystal lies 25 meV per atom above another structure of this formula, one from OQMD in space group P4_122. That structure has a formation energy of −2.794 eV per atom and 9.3 Å³ per atom, and is listed with 28 atoms in its primitive cell. On its own mesh of k-points, that structure's gap is 3.7 eV in r²SCAN+U (a full calculation may find another magnetic order, and a gap that differs by about 1 eV).", "Another structure of this formula, one from the Materials Project in space group C2/c, lies 36 meV per atom above the crystal.", "Occupations of the d shells' natural orbitals, out of 1 for each spin, with U = 2.4 eV on Ni: Ni1, majority 1.00 × 5 and minority 1.00 × 2, 0.99, 0.16, 0.15; Ni2, majority 1.00 × 5 and minority 1.00 × 2, 0.99, 0.16, 0.15; Ni3, majority 1.00 × 2, 0.99 × 3 and minority 1.00 × 2, 0.99, 0.13, 0.11; Ni4, majority 1.00 × 5 and minority 1.00 × 2, 0.99, 0.16, 0.15. Other sites are left out.", "The electrons with a U may settle in several states, and this is the lowest that a search found in this cell."]}, "run_times": {"relaxation_and_ground_state": ["The learned potential PET-OMat, first guess at the structure, which DFT may not use (70 atoms): 15 s on 4 vCPUs (AMD EPYC).", "r²SCAN+U single point, 64 runs: from 15 s (70 atoms, 16 k-points, light settings) to 2.9 min (140 atoms, 32 k-points, spin-polarised) on 16 vCPUs, summing to 55 min.", "r²SCAN+U search for the lowest filling of the orbitals, 2 runs (spin-polarised, light settings): 2.1 min (140 atoms, 4 k-points) and 4.3 min (70 atoms, 9 k-points) on 16 vCPUs (AMD EPYC).", "r²SCAN+U relaxation (70 atoms, 16 k-points, spin-polarised, 5 steps): 67 s on 16 vCPUs (AMD EPYC).", "r²SCAN+U single point with band energies, 2 runs (140 atoms, 32 k-points, spin-polarised): 4.4 min (bands at 21 k-points) and 5.6 min (bands at 35 k-points) on 16 vCPUs (AMD EPYC).", "Together these used 19 vCPU-hours."]}}